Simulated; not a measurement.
{"formula": "Ni4PdPt4", "space_group": "I4/mmm", "property": "electric field gradients and quadrupole couplings", "method": {"name": "r²SCAN", "program": "our DFT code", "known_error": "These runs use our DFT code's usual PAW data, as the ground state did."}, "notes": ["The gradients are for atoms at rest. Vzz is the tensor's principal value of largest size. A coupling is the size of eQVzz/h, for the isotope's tabulated quadrupole moment Q (Stone, IAEA, INDC(NDS)-0833, 2021).", "Spin–orbit coupling is left out, which can move the gradients at and beside Pt. In our tests it moved some heavy elements' by next to nothing, and Bi's in Bi₂Se₃ by over half.", "We haven't compared a gradient at Pt with measurement, so the known error doesn't cover it.", "The gradients are those of the magnetic state, whose order, uneven filling of the orbitals or slight distortion can give a site a gradient or an asymmetry that the structure's symmetry forbids. Where it makes a site's atoms differ, the largest is given. An NQR line leaves out the hyperfine field of that order, which would split it.", "The remaining notes are on the crystal's structure and ground state.", "r²SCAN can give a metal moments that are too large, or that the real one lacks, and can choose the wrong order."], "caution": "Some of these results are doubtful; see the notes after them.", "structure": {"cell": {"a": 8.077, "c": 3.696}, "sites": [["Ni", "8h", 0.3301, 0.3301, 0], ["Pd", "2a", 0, 0, 0], ["Pt", "8i", 0.3247, 0, 0]], "relaxed_in": "r²SCAN", "starting_structure": "a calculated one from the Alexandria database"}, "values": {"sites": {"Ni": {"Vzz_1e21_V_per_m2": null}, "Pd": {"Vzz_1e21_V_per_m2": 2.68, "asymmetry": 0.0, "isotope": "105Pd", "quadrupole_coupling_size_MHz": 42.8, "highest_NQR_line_MHz": 12.8}, "Pt": {"Vzz_1e21_V_per_m2": 1.32, "asymmetry": 0.1, "Vzz_axis": "at right angles to c (towards a neighbouring Ni)"}}}, "ground_state": {"method": "r²SCAN", "program": "our DFT code", "energy_above_hull_meV_per_atom": 61, "magnetic_order": "ferromagnetic"}, "notes_on_the_results": {"notes": ["In 10²¹ V/m², Vzz comes out as −0.28 (asymmetry 0.00) at Ni. That isn't given as a value, since it changes much with the k-points.", "At Pt, a coarser mesh of k-points changes the gradient by 12%.", "Among the atoms of Pt, Vzz lies along 2 different directions.", "By Löwdin's projections in our DFT code, Pt's d orbitals hold 9.04 electrons, and dxy + dx²−y² − (dxz + dyz)/2 − dz² is −0.01, with z along the axis of Vzz. These counts move charge from anions to cations, so they compare only between sites with like neighbours, and to about 0.03 electron. A positive imbalance makes Vzz more positive, but uneven p orbitals, which aren't counted, often outweigh it.", "The gradient at Pd and Pt is what is left of large parts that cancel. In our repeats of gradients over 0.3 × 10²¹ V/m² that passed our other checks, our DFT code's and VASP's sizes differed by over a quarter at 3 of 36 sites of Pd.", "At Pd, a coarser mesh of k-points may change the gradient by up to a quarter, or by 0.04 × 10²¹ V/m² where it is small."]}, "run_times": {"this_property": ["Our DFT code, r²SCAN single point with electric field gradients (9 atoms, 3,993 k-points, spin-polarised): 1.7 min on 16 vCPUs (Intel Xeon).", "Our DFT code, r²SCAN single point with electric field gradients on a coarser k-mesh as a check (9 atoms, 1,536 k-points, spin-polarised): 3.9 min on 4 vCPUs (Intel Xeon).", "Our DFT code, r²SCAN single point (9 atoms, 1,029 k-points, spin-polarised): 59 s on 16 vCPUs (AMD EPYC).", "Together these used 59 vCPU-minutes."]}}